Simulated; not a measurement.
{"series": "the reactions of one O vacancy (at O90, a vacancy of O) in a stack of Al₂O₃ on In-terminated InAs(001), by the reagent", "what_changes": "the reagent", "about": "These values are gathered from the members' own records, and the series may have further members that aren't given here. A pair of members is compared in the methods that have both. The methods disagree on it if two put it in opposite orders, each by more than any stated margin, and it's otherwise too close to tell if one is within that margin. Signs are counted likewise. A percentage is null where the mean size is within the margin. Agreement between methods doesn't show that they're right.", "quantities": [{"quantity": "the barrier from the start, in eV", "methods_and_checks": [{"for": ["H that leaves"], "about": "Plane-wave PAW DFT, with waves that fade out about a cutoff of 510 eV and end at 561, the one k-point (¼, ¼, ¼) and 0.01 eV of Gaussian smearing. A learned potential proposed each route, and r²SCAN and HSE06 each relaxed its ends and its elastic band, unless a member's note says otherwise. The other hybrids are single points on HSE06's path, and the other functionals on r²SCAN's. Each member has its own lowest route, so the partner atoms can differ, as well as what the series changes. A route has a start and an end. Each is this route's own local minimum, with the reactants or the products side by side, and their lowest form can lie well under it. Against 10 measured activation energies of H₂'s reaction with dangling bonds and of the H's loss, with zero-point terms, HSE06 was 0.35 eV off on average (16% of their size). That missed our marks, but beat predicting no change between like cases. The others' mean misses were: HISS 0.36 eV (17%), r²SCAN 0.39 eV (18%). At the Si and Ge of a channel, its barriers counted from H₂ in the gas were on average 0.33 eV too low (21%), and its energies to free an H atom 0.48 eV too high (18%). Some of the measured barriers count from H₂ dissolved in the oxide, which could move that first error by 0.1 eV (6%) either way. Those are all in Si, SiGe, SiC or SiO₂, and no other material's, passivant's or step's energy was checked."}, {"for": ["H₂"], "about": "Plane-wave PAW DFT, with waves that fade out about a cutoff of 510 eV and end at 561, the one k-point (¼, ¼, ¼) and 0.01 eV of Gaussian smearing. A learned potential proposed each route, and r²SCAN and HSE06 each relaxed its ends and its elastic band, unless a member's note says otherwise. The other hybrids are single points on HSE06's path, and the other functionals on r²SCAN's. Each member has its own lowest route, so the partner atoms can differ, as well as what the series changes. A route has a start and an end. Each is this route's own local minimum, with the reactants or the products side by side, and their lowest form can lie well under it. A site alone was relaxed once from the clean stack's structure, with no search for lower forms. Against 10 measured activation energies of H₂'s reaction with dangling bonds and of the H's loss, with zero-point terms, HSE06 was 0.35 eV off on average (16% of their size). That missed our marks, but beat predicting no change between like cases. The others' mean misses were: HISS 0.36 eV (17%), r²SCAN 0.39 eV (18%). At the Si and Ge of a channel, its barriers counted from H₂ in the gas were on average 0.33 eV too low (21%), and its energies to free an H atom 0.48 eV too high (18%). Some of the measured barriers count from H₂ dissolved in the oxide, which could move that first error by 0.1 eV (6%) either way. Those are all in Si, SiGe, SiC or SiO₂, and no other material's, passivant's or step's energy was checked."}], "members": [{"member": "H that leaves", "note": "The step is H in the O vacancy → the vacancy + H on a nearby anion, in a cell of charge +1. In HSE06 and r²SCAN the program warned that an end may lie above its minimum, which would make the barrier from it too low. In r²SCAN an atom over 5 Å away moves by over 0.4 Å between the ends, so the energies may include a change in the stack itself. The two paths differ in whether In87–O167 changes, so some of the functionals' spread may come from that.", "HSE06": 1.7, "HISS": 1.81, "r²SCAN": 1.7}, {"member": "H₂", "note": "The step is the O vacancy + H₂ → 2 H on its cations. In HSE06 and r²SCAN the start's H₂ is stretched, so it is bound to the site and not free. In HSE06 and r²SCAN the program warned that an end may lie above its minimum, which would make the barrier from it too low. In HSE06 and r²SCAN an atom over 5 Å away moves by over 0.4 Å between the ends, so the energies may include a change in the stack itself. In r²SCAN the path dips at least 0.06 eV under its start on that side of the top, so the barrier from that dip is higher. In r²SCAN another route's start, with the reactants placed otherwise, lies 0.15 eV under this one's, so the barrier from there is that much higher.", "HSE06": 0.15, "HISS": 0.19, "r²SCAN": 0.04, "r²SCAN+rVV10": 0.03, "RPBE": 0.09}], "agreement": {"margin": 0.05, "all methods": {"on_each_member's_sign": {"agree": 1, "disagree": 0, "too_close_to_tell": 1}, "on_each_pair's_order": {"agree": 1, "disagree": 0}}, "HISS against HSE06": {"on_each_member's_sign": {"agree": 2, "disagree": 0}, "on_each_pair's_order": {"agree": 1, "disagree": 0}, "mean_difference": 0.075, "mean_absolute_difference_as_percent_of_the_mean_size": 8.1, "mean_absolute_difference_in_changes_between_members_as_percent_of_their_mean_size": 4.5}, "r²SCAN against HSE06": {"on_each_member's_sign": {"agree": 1, "disagree": 0, "too_close_to_tell": 1}, "on_each_pair's_order": {"agree": 1, "disagree": 0}, "mean_difference": -0.055, "mean_absolute_difference_as_percent_of_the_mean_size": 5.9, "mean_absolute_difference_in_changes_between_members_as_percent_of_their_mean_size": 7.1}}}, {"quantity": "the reverse barrier, in eV", "methods_and_checks": [{"for": ["H that leaves"], "about": "Plane-wave PAW DFT, with waves that fade out about a cutoff of 510 eV and end at 561, the one k-point (¼, ¼, ¼) and 0.01 eV of Gaussian smearing. A learned potential proposed each route, and r²SCAN and HSE06 each relaxed its ends and its elastic band, unless a member's note says otherwise. The other hybrids are single points on HSE06's path, and the other functionals on r²SCAN's. Each member has its own lowest route, so the partner atoms can differ, as well as what the series changes. A route has a start and an end. Each is this route's own local minimum, with the reactants or the products side by side, and their lowest form can lie well under it. Against 10 measured activation energies of H₂'s reaction with dangling bonds and of the H's loss, with zero-point terms, HSE06 was 0.35 eV off on average (16% of their size). That missed our marks, but beat predicting no change between like cases. The others' mean misses were: HISS 0.36 eV (17%), r²SCAN 0.39 eV (18%). At the Si and Ge of a channel, its barriers counted from H₂ in the gas were on average 0.33 eV too low (21%), and its energies to free an H atom 0.48 eV too high (18%). Some of the measured barriers count from H₂ dissolved in the oxide, which could move that first error by 0.1 eV (6%) either way. Those are all in Si, SiGe, SiC or SiO₂, and no other material's, passivant's or step's energy was checked."}, {"for": ["H₂"], "about": "Plane-wave PAW DFT, with waves that fade out about a cutoff of 510 eV and end at 561, the one k-point (¼, ¼, ¼) and 0.01 eV of Gaussian smearing. A learned potential proposed each route, and r²SCAN and HSE06 each relaxed its ends and its elastic band, unless a member's note says otherwise. The other hybrids are single points on HSE06's path, and the other functionals on r²SCAN's. Each member has its own lowest route, so the partner atoms can differ, as well as what the series changes. A route has a start and an end. Each is this route's own local minimum, with the reactants or the products side by side, and their lowest form can lie well under it. A site alone was relaxed once from the clean stack's structure, with no search for lower forms. Against 10 measured activation energies of H₂'s reaction with dangling bonds and of the H's loss, with zero-point terms, HSE06 was 0.35 eV off on average (16% of their size). That missed our marks, but beat predicting no change between like cases. The others' mean misses were: HISS 0.36 eV (17%), r²SCAN 0.39 eV (18%). At the Si and Ge of a channel, its barriers counted from H₂ in the gas were on average 0.33 eV too low (21%), and its energies to free an H atom 0.48 eV too high (18%). Some of the measured barriers count from H₂ dissolved in the oxide, which could move that first error by 0.1 eV (6%) either way. Those are all in Si, SiGe, SiC or SiO₂, and no other material's, passivant's or step's energy was checked."}], "members": [{"member": "H that leaves", "note": "The step is H in the O vacancy → the vacancy + H on a nearby anion, in a cell of charge +1. In HSE06 and r²SCAN the program warned that an end may lie above its minimum, which would make the barrier from it too low. In r²SCAN an atom over 5 Å away moves by over 0.4 Å between the ends, so the energies may include a change in the stack itself. The two paths differ in whether In87–O167 changes, so some of the functionals' spread may come from that.", "HSE06": 1.14, "HISS": 1.18, "r²SCAN": 1.0}, {"member": "H₂", "note": "The step is the O vacancy + H₂ → 2 H on its cations. In HSE06 and r²SCAN the start's H₂ is stretched, so it is bound to the site and not free. In HSE06 and r²SCAN the program warned that an end may lie above its minimum, which would make the barrier from it too low. In HSE06 and r²SCAN an atom over 5 Å away moves by over 0.4 Å between the ends, so the energies may include a change in the stack itself. In r²SCAN the path dips at least 0.06 eV under its start on that side of the top, so the barrier from that dip is higher. In r²SCAN another route's start, with the reactants placed otherwise, lies 0.15 eV under this one's, so the barrier from there is that much higher.", "HSE06": 0.98, "HISS": 1.14, "r²SCAN": 0.91, "r²SCAN+rVV10": 0.9, "RPBE": 0.76}], "agreement": {"margin": 0.05, "all methods": {"on_each_member's_sign": {"agree": 2, "disagree": 0}, "on_each_pair's_order": {"agree": 0, "disagree": 0, "too_close_to_tell": 1}}, "HISS against HSE06": {"on_each_member's_sign": {"agree": 2, "disagree": 0}, "on_each_pair's_order": {"agree": 0, "disagree": 0, "too_close_to_tell": 1}, "mean_difference": 0.1, "mean_absolute_difference_as_percent_of_the_mean_size": 9.4, "mean_absolute_difference_in_changes_between_members_as_percent_of_their_mean_size": 75.0}, "r²SCAN against HSE06": {"on_each_member's_sign": {"agree": 2, "disagree": 0}, "on_each_pair's_order": {"agree": 1, "disagree": 0}, "mean_difference": -0.105, "mean_absolute_difference_as_percent_of_the_mean_size": 9.9, "mean_absolute_difference_in_changes_between_members_as_percent_of_their_mean_size": 43.7}}}, {"quantity": "the reaction energy, in eV", "methods_and_checks": [{"for": ["H that leaves"], "about": "Plane-wave PAW DFT, with waves that fade out about a cutoff of 510 eV and end at 561, the one k-point (¼, ¼, ¼) and 0.01 eV of Gaussian smearing. A learned potential proposed each route, and r²SCAN and HSE06 each relaxed its ends and its elastic band, unless a member's note says otherwise. The other hybrids are single points on HSE06's path, and the other functionals on r²SCAN's. Each member has its own lowest route, so the partner atoms can differ, as well as what the series changes. A route has a start and an end. Each is this route's own local minimum, with the reactants or the products side by side, and their lowest form can lie well under it. Against 10 measured activation energies of H₂'s reaction with dangling bonds and of the H's loss, with zero-point terms, HSE06 was 0.35 eV off on average (16% of their size). That missed our marks, but beat predicting no change between like cases. The others' mean misses were: HISS 0.36 eV (17%), r²SCAN 0.39 eV (18%). At the Si and Ge of a channel, its barriers counted from H₂ in the gas were on average 0.33 eV too low (21%), and its energies to free an H atom 0.48 eV too high (18%). Some of the measured barriers count from H₂ dissolved in the oxide, which could move that first error by 0.1 eV (6%) either way. Those are all in Si, SiGe, SiC or SiO₂, and no other material's, passivant's or step's energy was checked."}, {"for": ["H₂"], "about": "Plane-wave PAW DFT, with waves that fade out about a cutoff of 510 eV and end at 561, the one k-point (¼, ¼, ¼) and 0.01 eV of Gaussian smearing. A learned potential proposed each route, and r²SCAN and HSE06 each relaxed its ends and its elastic band, unless a member's note says otherwise. The other hybrids are single points on HSE06's path, and the other functionals on r²SCAN's. Each member has its own lowest route, so the partner atoms can differ, as well as what the series changes. A route has a start and an end. Each is this route's own local minimum, with the reactants or the products side by side, and their lowest form can lie well under it. A site alone was relaxed once from the clean stack's structure, with no search for lower forms. Against 10 measured activation energies of H₂'s reaction with dangling bonds and of the H's loss, with zero-point terms, HSE06 was 0.35 eV off on average (16% of their size). That missed our marks, but beat predicting no change between like cases. The others' mean misses were: HISS 0.36 eV (17%), r²SCAN 0.39 eV (18%). At the Si and Ge of a channel, its barriers counted from H₂ in the gas were on average 0.33 eV too low (21%), and its energies to free an H atom 0.48 eV too high (18%). Some of the measured barriers count from H₂ dissolved in the oxide, which could move that first error by 0.1 eV (6%) either way. Those are all in Si, SiGe, SiC or SiO₂, and no other material's, passivant's or step's energy was checked."}], "members": [{"member": "H that leaves", "note": "The step is H in the O vacancy → the vacancy + H on a nearby anion, in a cell of charge +1. In HSE06 and r²SCAN the program warned that an end may lie above its minimum, which would make the barrier from it too low. In r²SCAN an atom over 5 Å away moves by over 0.4 Å between the ends, so the energies may include a change in the stack itself. The two paths differ in whether In87–O167 changes, so some of the functionals' spread may come from that.", "HSE06": 0.56, "HISS": 0.63, "r²SCAN": 0.7}, {"member": "H₂", "note": "The step is the O vacancy + H₂ → 2 H on its cations. In HSE06 and r²SCAN the start's H₂ is stretched, so it is bound to the site and not free. In HSE06 and r²SCAN the program warned that an end may lie above its minimum, which would make the barrier from it too low. In HSE06 and r²SCAN an atom over 5 Å away moves by over 0.4 Å between the ends, so the energies may include a change in the stack itself. In r²SCAN the path dips at least 0.06 eV under its start on that side of the top, so the barrier from that dip is higher. In r²SCAN another route's start, with the reactants placed otherwise, lies 0.15 eV under this one's, so the barrier from there is that much higher.", "HSE06": -0.82, "HISS": -0.95, "r²SCAN": -0.87, "r²SCAN+rVV10": -0.87, "RPBE": -0.67}], "agreement": {"margin": 0.05, "all methods": {"on_each_member's_sign": {"agree": 2, "disagree": 0}, "on_each_pair's_order": {"agree": 1, "disagree": 0}}, "HISS against HSE06": {"on_each_member's_sign": {"agree": 2, "disagree": 0}, "on_each_pair's_order": {"agree": 1, "disagree": 0}, "mean_difference": -0.03, "mean_absolute_difference_as_percent_of_the_mean_size": 14.5, "mean_absolute_difference_in_changes_between_members_as_percent_of_their_mean_size": 14.5}, "r²SCAN against HSE06": {"on_each_member's_sign": {"agree": 2, "disagree": 0}, "on_each_pair's_order": {"agree": 1, "disagree": 0}, "mean_difference": 0.045, "mean_absolute_difference_as_percent_of_the_mean_size": 13.8, "mean_absolute_difference_in_changes_between_members_as_percent_of_their_mean_size": 13.8}}}]}